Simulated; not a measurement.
{"formula": "SrIr3Al2", "space_group": "P6/mmm", "property": "plasma frequency and Fermi velocity", "method": {"name": "r²SCAN", "program": "The DFT code and BoltzTraP2 26.3.1", "known_error": "In our tests on 28 metals, its plasma frequencies missed the measured ones by 13% in the median and were mostly too high, most of all in the magnets Fe and FeSn, at 1.7 and 2.6 times the measured."}, "notes": ["BoltzTraP2 interpolated the bands from 1008 irreducible k-points. The sums over the Fermi surface are at 300 K, without spin–orbit coupling. The plasma frequency is Drude's, unscreened. All electrons are taken to have one mean free path λ, which isn't calculated. Correlations that make electrons heavier are left out."], "values": {"plasma_frequency_eV": 5.38, "rms_fermi_velocity_1e5_m_per_s": 6.08, "resistivity_times_mean_free_path_1e-16_ohm_m2": 12.2, "lowest_plasma_frequency_eV": 3.45, "highest_plasma_frequency_eV": 7.95, "resistivity_times_mean_free_path_along_best_axis_1e-16_ohm_m2": 6.89, "resistivity_times_mean_free_path_along_worst_axis_1e-16_ohm_m2": 20.0}, "structure": {"cell": {"a": 5.648, "c": 3.826}, "sites": [["Sr", "1a", 0, 0, 0], ["Ir", "3g", 0.5, 0, 0.5], ["Al", "2c", "1/3", "2/3", 0]], "relaxed_in": "r²SCAN", "starting_structure": "a calculated one from the Alexandria database"}, "ground_state": {"method": "r²SCAN", "program": "dft", "energy_above_hull_meV_per_atom": 106, "magnetic_order": "none"}, "notes_on_the_results": {"notes": ["The plasma frequency is 3.45 eV in the ab plane and 7.95 along c, with a root mean square of 5.38. On their own k-mesh, these sums have 0.53 states per eV and atom at the Fermi level.", "The resistivity times λ is 20.0 × 10⁻¹⁶ Ω m² in the ab plane and 6.89 along c, with a harmonic mean of 12.2."]}, "run_times": {"this_property": ["r²SCAN single point with band energies, 5 runs (6 atoms, 490 k-points): from 12 s (bands at 70 k-points) to 31 s (bands at 320 k-points) on 4 vCPUs (Intel Xeon), summing to 90 s.", "r²SCAN single point with band energies, 2 runs (6 atoms, 490 k-points): 6 s (bands at 390 k-points) and 8 s (bands at 1,008 k-points) on 16 vCPUs (Intel Xeon).", "BoltzTraP2, band interpolation and Boltzmann transport, 4 runs (6 atoms, 7 bands): from 7 s (70 irreducible k-points) to 14 s (1,008 irreducible k-points) on 4 vCPUs (AMD EPYC), summing to 36 s.", "Together these used 12 vCPU-minutes."]}}